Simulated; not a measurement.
{"formula": "CaTe2O5", "space_group": "Pbcn", "property": "electric field gradients and quadrupole couplings", "method": {"name": "r²SCAN", "program": "dft", "known_error": "In our tests on 74 crystals, 83 quadrupole couplings of various elements lay typically 10% from the measured ones, and within 25% four times in five, though small ones can be far off."}, "notes": ["The gradients are for atoms at rest. Vzz is the tensor's principal value of largest size. A coupling is the size of eQVzz/h, for the isotope's tabulated quadrupole moment Q (Stone, IAEA, INDC(NDS)-0833, 2021). A site's number counts its element's sites in the structure's order.", "Spin–orbit coupling is left out, which can move the gradients at and beside Te. In our tests it moved some heavy elements' by next to nothing, and Bi's in Bi₂Se₃ by over half.", "The remaining notes are on the crystal's structure and ground state.", "The gap in r²SCAN is typically 20 to 30% too narrow, by our tests."], "values": {"sites": {"Ca": {"Vzz_1e21_V_per_m2": -0.8, "asymmetry": 0.43, "isotope": "43Ca", "quadrupole_coupling_size_MHz": 0.787, "highest_NQR_line_MHz": 0.166}, "Te": {"Vzz_1e21_V_per_m2": -49.2, "asymmetry": 0.61}, "O1": {"Vzz_1e21_V_per_m2": 11.0, "asymmetry": 0.78, "Vzz_axis": "at 29° to its shortest bond (to Te)", "isotope": "17O", "quadrupole_coupling_size_MHz": 6.84, "highest_NQR_line_MHz": 1.88}, "O2": {"Vzz_1e21_V_per_m2": 10.9, "asymmetry": 0.11, "Vzz_axis": "towards a neighbouring Te", "isotope": "17O", "quadrupole_coupling_size_MHz": 6.76, "highest_NQR_line_MHz": 2.02}, "O3": {"Vzz_1e21_V_per_m2": 11.3, "asymmetry": 0.08, "Vzz_axis": "towards a neighbouring Te", "isotope": "17O", "quadrupole_coupling_size_MHz": 6.98, "highest_NQR_line_MHz": 2.09}}}, "structure": {"cell": {"a": 7.443, "b": 11.475, "c": 6.545}, "sites": [["Ca", "4c", 0, 0.057, 0.25], ["Te", "8d", 0.1276, 0.3415, 0.0295], ["O", "4c", 0, 0.4262, 0.25], ["O", "8d", 0.1654, 0.0699, 0.5503], ["O", "8d", 0.1962, 0.2145, 0.1856]], "relaxed_in": "r²SCAN", "starting_structure": "a calculated one from the Alexandria database"}, "ground_state": {"method": "r²SCAN", "program": "dft", "energy_above_hull_meV_per_atom": 28, "magnetic_order": "none"}, "notes_on_the_results": {"notes": ["By Löwdin's projections, O1's p orbital along the axis of Vzz holds 1.46 electrons, and the two across it 1.79 each on average; O2's p orbital along the axis of Vzz holds 1.47 electrons, and the two across it 1.79 each on average; O3's p orbital along the axis of Vzz holds 1.47 electrons, and the two across it 1.80 each on average. These counts move charge from anions to cations, so they compare only between sites with like neighbours, and to about 0.03 electron. In our tests such counts followed large changes of a gradient, but not always those of about 10%.", "The remaining notes are on the crystal's structure and ground state.", "The crystal lies 28 meV per atom above another structure of this formula, a measured one (COD 2016767) in space group P2_1/c."]}, "run_times": {"this_property": ["r²SCAN single point with electric field gradients (32 atoms, 90 k-points): 17 s on 16 vCPUs (AMD EPYC).", "r²SCAN single point (32 atoms, 90 k-points): 22 s on 16 vCPUs (AMD EPYC).", "Together these used 10 vCPU-minutes."]}}